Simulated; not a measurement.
{"formula": "CaLa2Pd4Ge3", "space_group": "P-4m2", "property": "orbital make-up of the electronic states", "method": {"name": "r²SCAN, with Löwdin's projections of the states", "program": "our DFT code", "known_error": "In our tests on 61 crystals, our DFT code and VASP agreed within 0.05 eV on a centre and 1 point on a share nine times in ten, but another choice of orbitals often changes a share by 10 to 60% of itself, and typically moves a centre by 0.1 eV, or by 0.3 for an early metal's d and 0.7 for a metal's p."}, "notes": ["Our DFT code projects the states on free atoms' orbitals, made orthogonal by Löwdin's method, and our own script averages over energy, so counts and shares are approximate.", "A shell's centre is the mean energy of the middle 80% of its filled states, over all its element's atoms, and its marks are the means around their 10% and 90% points. Its count includes its share of the bonds, so a formally empty shell has one too.", "Energies are from the Fermi level, and states are counted down to −12 eV, or −17 for La 5d, Ge 4s and Ge 4p. A shell may have gaps between its marks, so its centre is a mean and needn't be a level. Weight in a distant band can pull a mark far out, and the centre too.", "Densities of states are of both spins, and are converged to about 5%, except beside narrow peaks and in dips. Those at the Fermi level are averaged over about 0.1 eV, so beside a steep edge they take in its tail.", "The rest of the states lies in shells that aren't named, such as most elements' outer s, or in no orbital, as between the atoms. Most metals' empty p shells aren't projected on, so their neighbours' counts and shares take in part of that weight.", "The empty d shell of Ca is projected on for the shares, and not for the counts.", "The d shells of Ca and La are wide enough to take in part of the neighbours' states, so their weight in the filled states and at the Fermi level can be too high.", "The f shell of La is empty in the free atom, so its count is mixed in from other states, and its weight in the filled states and at the Fermi level depends much on the projection."], "values": {"filled_shells": {"La 5d": {"electrons_per_atom": 2.0, "centre_eV": -2.35, "lower_mark_eV": -6.7, "upper_mark_eV": -0.3}, "La 4f": {"electrons_per_atom": 0.2, "centre_eV": -1.99, "lower_mark_eV": -4.6, "upper_mark_eV": -0.2}, "Pd 4d": {"electrons_per_atom": 9.3, "centre_eV": -3.45, "lower_mark_eV": -4.7, "upper_mark_eV": -2.1}, "Ge 4s": {"electrons_per_atom": 1.4, "centre_eV": -8.75, "lower_mark_eV": -9.7, "upper_mark_eV": -3.8}, "Ge 4p": {"electrons_per_atom": 3.0, "centre_eV": -2.75, "lower_mark_eV": -4.9, "upper_mark_eV": -0.5}}, "states_at_the_fermi_level_per_eV_per_atom": 0.57, "mean_states_per_eV_per_atom_in_ranges_from_the_fermi_level": {"−1.5 to 0 eV": 0.55, "−0.3 to 0 eV": 0.5, "0 to 0.3 eV": 0.71, "0 to 1.5 eV": 0.5}, "shares_at_the_fermi_level_percent": {"Ge 4p": 34, "La 5d": 27, "Pd 4d": 19, "Ca 3d": 5, "La 4f": 4, "Ge 4s": 2, "the rest": 9}, "states_at_the_fermi_level_per_eV_per_atom_of_its_element": {"Ca 3d": 0.3, "La 5d": 0.76, "La 4f": 0.11, "Pd 4d": 0.27, "Ge 4s": 0.034, "Ge 4p": 0.63}}, "structure": {"cell": {"a": 4.349, "c": 10.991}, "sites": [["Ca", "1a", 0, 0, 0], ["La", "2g", 0, 0.5, 0.2734], ["Pd", "1c", 0.5, 0.5, 0.5], ["Pd", "1d", 0, 0, 0.5], ["Pd", "2g", 0, 0.5, 0.846], ["Ge", "1b", 0.5, 0.5, 0], ["Ge", "2g", 0, 0.5, 0.6212]], "relaxed_in": "r²SCAN", "starting_structure": "a calculated one from the Alexandria database"}, "ground_state": {"method": "r²SCAN", "program": "our DFT code", "energy_above_hull_meV_per_atom": 80, "magnetic_order": "none"}, "notes_on_the_results": {"notes": ["Within 1.5 eV of the Fermi level the density of states, per eV and atom and averaged over about 0.1 eV, is highest (0.77) at −0.70 eV. It stays above half of that from −1.18 to +0.47 eV. Within 1.5 eV of the Fermi level it is lowest (0.33) at +0.60 eV."]}, "run_times": {"this_property": ["Our DFT code, r²SCAN single point with density of states, 2 runs (10 atoms, 256 k-points, 1,350-point k-mesh for the density of states): 22 to 34 s each on 16 vCPUs.", "Of these, the runs added for the analysis of the shells (methods run: r²SCAN) used 9.1 vCPU-minutes.", "Of these, the runs added for the analysis of the Fermi level (methods run: r²SCAN) used 5.9 vCPU-minutes.", "A calculation may also rest on runs that weren't added for it."]}}